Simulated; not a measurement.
{"formula": "Cs2Rb3IO6", "space_group": "C2/m", "property": "elastic stiffness", "method": {"name": "r²SCAN, from the stresses under strains of about 1% with the atoms relaxed, at 0 K", "program": "dft", "known_error": "In our tests of r²SCAN on semiconductors and insulators without moments, the bulk modulus was typically 6% from the measured one (167 crystals), and the shear modulus 4%, mostly too high (57)."}, "notes": ["The constants are the independent ones, in Voigt's notation, with x along a and y in the plane of a and b.", "The first three moduli are a polycrystal's, as Hill's means of Reuss's and Voigt's bounds, and they give the sound speeds and the Debye temperature. The hydrostatic bulk modulus is a single crystal's, in the limit of zero pressure. The minimum conductivity is Cahill's estimate of what vibrations alone would carry in the same solid fully disordered, at high temperature, and isn't the crystal's.", "An elastically stable crystal can still have unstable vibrations.", "The values leave out spin–orbit coupling.", "The remaining notes are on the crystal's structure and ground state.", "The gap in r²SCAN is typically 20 to 30% too narrow, by our tests."], "values": {"bulk_modulus_GPa": 38.7, "shear_modulus_GPa": 17.7, "young_modulus_GPa": 46.1, "poisson_ratio": 0.3, "elastically_stable": true, "elastic_constants_GPa": {"C11": 67.5, "C12": 31.4, "C13": 23.2, "C22": 67.0, "C23": 13.2, "C33": 80.3, "C44": 10.0, "C55": 21.1, "C66": 18.0, "C15": 8.6, "C25": -5.1, "C35": 6.0, "C46": -3.3}, "density_g_per_cm3": 4.99, "hydrostatic_bulk_modulus_GPa": 38.4, "bulk_modulus_bounds_GPa": [38.4, 38.9], "shear_modulus_bounds_GPa": [15.8, 19.6], "universal_anisotropy_index": 1.2, "bulk_over_shear_modulus": 2.18, "young_moduli_along_x_y_z_GPa": [44.6, 48.1, 71.6], "linear_compressibilities_along_x_y_z_per_TPa": [7.93, 9.18, 8.92], "longitudinal_sound_speed_km_per_s": 3.53, "transverse_sound_speed_km_per_s": 1.88, "mean_sound_speed_km_per_s": 2.1, "debye_temperature_K": 228, "minimum_lattice_thermal_conductivity_W_per_m_K": 0.54}, "structure": {"cell": {"a": 6.804, "b": 11.67, "c": 6.737, "beta": 111.98}, "sites": [["Cs", "4g", 0, 0.3249, 0], ["Rb", "2a", 0, 0, 0], ["Rb", "4h", 0, 0.1655, 0.5], ["I", "2d", 0, 0.5, 0.5], ["O", "4i", 0.3362, 0, 0.6772], ["O", "8j", 0.1805, 0.3841, 0.6775]], "relaxed_in": "r²SCAN", "starting_structure": "a calculated one from the Open Quantum Materials Database"}, "ground_state": {"method": "r²SCAN", "program": "dft", "energy_above_hull_meV_per_atom": 0, "magnetic_order": "none"}, "run_times": {"this_property": ["r²SCAN relaxation in a fixed cell for the elastic constants, 9 runs (12 atoms, 100 k-points): from 4 s (2 steps) to 22 s (4 steps) on 16 vCPUs, summing to 1.7 min."]}}